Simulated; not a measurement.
{"formula": "SrAgScSe2S", "space_group": "Cmcm", "property": "band gap", "method": {"name": "HSE06, without phonons or spin–orbit coupling, but for the values that name the coupling", "program": "dft", "known_error": "In our tests on 80 compounds of Cu or Ag, HSE06 missed the measured gap by 0.35 eV on average, and was usually too narrow."}, "notes": ["Coordinates of k are in the reciprocal axes of the conventional cell."], "values": {"band_gap_eV": 1.91, "gap_type": "indirect", "valence_top_at": "Γ", "conduction_bottom_at": "zone-boundary point k = (0, 1, 0)", "least_direct_gap_eV": 2.24, "least_direct_gap_at": "Γ", "band_gap_with_spin_orbit_eV": 1.87}, "structure": {"cell": {"a": 4.052, "b": 13.466, "c": 10.151}, "sites": [["Ag", "4c", 0, 0.4721, 0.25], ["Sr", "4c", 0, 0.744, 0.25], ["Sc", "4a", 0, 0, 0], ["Se", "8f", 0, 0.3619, 0.0443], ["S", "4c", 0, 0.0802, 0.25]], "relaxed_in": "r²SCAN", "starting_structure": "a calculated one from the Open Quantum Materials Database"}, "ground_state": {"method": "r²SCAN", "program": "dft", "energy_above_hull_meV_per_atom": 68, "band_gap_eV": 1.34, "magnetic_order": "none"}, "notes_on_the_results": {"notes": ["The gap with spin–orbit coupling is HSE06's, less the 0.04 eV that the coupling takes from the gap in r²SCAN on this structure."]}, "run_times": {"this_property": ["HSE06 single point with band energies (12 atoms, 81 k-points, bands at 6 k-points): 42 s on 16 vCPUs (AMD EPYC).", "r²SCAN+SOC single point with band energies (12 atoms, 48 k-points, with a search for the band edges over many further k-points): 16 s on 16 vCPUs (AMD EPYC).", "Together these used 15 vCPU-minutes.", "Of these, the runs added for a study of the band edges with spin–orbit coupling (methods run: r²SCAN+SOC) used 4.3 vCPU-minutes.", "A calculation may also rest on runs that weren't added for it."]}}